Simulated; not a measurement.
{"series": "Core levels after a step on α-cristobalite SiO₂(101) with 4.9 single silanols per nm²: first a precursor of V binds at O–H and loses Cl as HCl; and in this step NH₃ replaces the grafted group's Cl with NH₂, releasing HCl", "what_changes": "the rest of the precursor", "about": "These values are gathered from the members' own records, and the series may have further members that aren't given here. A pair of members is compared in the methods that have both. The methods disagree on it if two put it in opposite orders, each by more than any stated margin, and it's otherwise too close to tell if one is within that margin. Signs are counted likewise. A percentage is null where the mean size is within the margin. Agreement between methods doesn't show that they're right.", "quantities": [{"quantity": "V 2p3/2 binding energy from the clean face's vacuum level, in eV", "methods_and_checks": ["Plane-wave PAW DFT in VASP 6.6.1, as the difference of total energies with and without a core hole, corrected on a surface for the hole's periodic images. Each functional takes the same structure, which r²SCAN+rVV10 in our DFT code relaxed, mostly from a learned potential's proposal. Each element's binding energies are tied to one measured line, so the functionals' agreement on their size shows little, and it's their changes between members that test them. The runs have a frozen core, and on our test molecules r²SCAN's 2p shifts of Al, Si, P and S were on average 6 to 7% larger than all-electron PySCF's, by up to 0.6 eV, and some metals' were off by as large a share or more. A small shift whose initial- and final-state parts nearly cancel can be off by a larger one. A member with unlike atoms of an element gives the sort that its note names. Unless the quantity names an element, that atom can be of another element from one member to the next, as the one that binds comes first. Outside metals each face has its own zero, its vacuum level, so a change of binding energy between faces includes that of their potentials, and spectra wouldn't show it as it stands. Members can differ in their site and coverage, and their own records have the known errors."], "members": [{"member": "VCl₄", "note": "2p3/2 of V in Cl2H2NV, bonded to N and 2 Cl, and to O of the surface; its own record has a doubt; its sort is unchecked against measurements. Its energy was slow to settle, probably as electrons drifted into a level that the hole pulls down, so every functional's value may include some or all of that transfer. Its values, but for PBEsol's, are from a second start, which stops sooner, with less transfer of electrons, and where a transfer is real the first may be the better.", "r²SCAN": 522.14, "HSE06": 521.87, "PBEsol": 521.72}, {"member": "VOCl₃", "note": "2p3/2 of V in ClH2NOV, bonded to O, N and Cl, and to O of the surface; its own record has a doubt; its sort is unchecked against measurements. Its energy was slow to settle, probably as electrons drifted into a level that the hole pulls down, so every functional's value may include some or all of that transfer.", "r²SCAN": 523.2, "HSE06": 523.31, "PBEsol": 522.68}], "agreement": {"margin": 0.1, "all methods": {"on_each_member's_sign": {"agree": 2, "disagree": 0}, "on_each_pair's_order": {"agree": 1, "disagree": 0}}, "HSE06 against r²SCAN": {"on_each_member's_sign": {"agree": 2, "disagree": 0}, "on_each_pair's_order": {"agree": 1, "disagree": 0}, "mean_difference": -0.08, "mean_absolute_difference_as_percent_of_the_mean_size": 0.0, "mean_absolute_difference_in_changes_between_members_as_percent_of_their_mean_size": 35.8}, "PBEsol against r²SCAN": {"on_each_member's_sign": {"agree": 2, "disagree": 0}, "on_each_pair's_order": {"agree": 1, "disagree": 0}, "mean_difference": -0.47, "mean_absolute_difference_as_percent_of_the_mean_size": 0.1, "mean_absolute_difference_in_changes_between_members_as_percent_of_their_mean_size": 9.4}}}, {"quantity": "Cl 2p3/2 binding energy from the clean face's vacuum level, in eV", "methods_and_checks": ["Plane-wave PAW DFT in VASP 6.6.1, as the difference of total energies with and without a core hole, corrected on a surface for the hole's periodic images. Each functional takes the same structure, which r²SCAN+rVV10 in our DFT code relaxed, mostly from a learned potential's proposal. Each element's binding energies are tied to one measured line, so the functionals' agreement on their size shows little, and it's their changes between members that test them. The runs have a frozen core, and on our test molecules r²SCAN's 2p shifts of Al, Si, P and S were on average 6 to 7% larger than all-electron PySCF's, by up to 0.6 eV, and some metals' were off by as large a share or more. A small shift whose initial- and final-state parts nearly cancel can be off by a larger one. A member with unlike atoms of an element gives the sort that its note names. Unless the quantity names an element, that atom can be of another element from one member to the next, as the one that binds comes first. Outside metals each face has its own zero, its vacuum level, so a change of binding energy between faces includes that of their potentials, and spectra wouldn't show it as it stands. Members can differ in their site and coverage, and their own records have the known errors."], "members": [{"member": "VCl₄", "note": "2p3/2 of Cl in Cl2H2NV, bonded to V; its sort is unchecked against measurements", "r²SCAN": 204.89, "HSE06": 204.95, "PBEsol": 204.89}, {"member": "VOCl₃", "note": "2p3/2 of Cl in ClH2NOV, bonded to V; its sort is unchecked against measurements", "r²SCAN": 204.94, "HSE06": 205.0, "PBEsol": 204.93}], "agreement": {"margin": 0.1, "all methods": {"on_each_member's_sign": {"agree": 2, "disagree": 0}, "on_each_pair's_order": {"agree": 0, "disagree": 0, "too_close_to_tell": 1}}, "HSE06 against r²SCAN": {"on_each_member's_sign": {"agree": 2, "disagree": 0}, "on_each_pair's_order": {"agree": 0, "disagree": 0, "too_close_to_tell": 1}, "mean_difference": 0.06, "mean_absolute_difference_as_percent_of_the_mean_size": 0.0, "mean_absolute_difference_in_changes_between_members_as_percent_of_their_mean_size": null}, "PBEsol against r²SCAN": {"on_each_member's_sign": {"agree": 2, "disagree": 0}, "on_each_pair's_order": {"agree": 0, "disagree": 0, "too_close_to_tell": 1}, "mean_difference": -0.005, "mean_absolute_difference_as_percent_of_the_mean_size": 0.0, "mean_absolute_difference_in_changes_between_members_as_percent_of_their_mean_size": null}}}, {"quantity": "N 1s binding energy from the clean face's vacuum level, in eV", "methods_and_checks": ["Plane-wave PAW DFT in VASP 6.6.1, as the difference of total energies with and without a core hole, corrected on a surface for the hole's periodic images. Each functional takes the same structure, which r²SCAN+rVV10 in our DFT code relaxed, mostly from a learned potential's proposal. Each element's binding energies are tied to one measured line, so the functionals' agreement on their size shows little, and it's their changes between members that test them. The runs have a frozen core, and on our test molecules r²SCAN's 2p shifts of Al, Si, P and S were on average 6 to 7% larger than all-electron PySCF's, by up to 0.6 eV, and some metals' were off by as large a share or more. A small shift whose initial- and final-state parts nearly cancel can be off by a larger one. A member with unlike atoms of an element gives the sort that its note names. Unless the quantity names an element, that atom can be of another element from one member to the next, as the one that binds comes first. Outside metals each face has its own zero, its vacuum level, so a change of binding energy between faces includes that of their potentials, and spectra wouldn't show it as it stands. Members can differ in their site and coverage, and their own records have the known errors."], "members": [{"member": "VCl₄", "note": "1s of N in Cl2H2NV, bonded to 2 H and V; its sort is unchecked against measurements", "r²SCAN": 404.07, "HSE06": 404.16, "PBEsol": 404.08}, {"member": "VOCl₃", "note": "1s of N in ClH2NOV, bonded to 2 H and V; its sort is unchecked against measurements", "r²SCAN": 404.17, "HSE06": 404.27, "PBEsol": 404.16}], "agreement": {"margin": 0.1, "all methods": {"on_each_member's_sign": {"agree": 2, "disagree": 0}, "on_each_pair's_order": {"agree": 0, "disagree": 0, "too_close_to_tell": 1}}, "HSE06 against r²SCAN": {"on_each_member's_sign": {"agree": 2, "disagree": 0}, "on_each_pair's_order": {"agree": 0, "disagree": 0, "too_close_to_tell": 1}, "mean_difference": 0.095, "mean_absolute_difference_as_percent_of_the_mean_size": 0.0, "mean_absolute_difference_in_changes_between_members_as_percent_of_their_mean_size": 10.0}, "PBEsol against r²SCAN": {"on_each_member's_sign": {"agree": 2, "disagree": 0}, "on_each_pair's_order": {"agree": 0, "disagree": 0, "too_close_to_tell": 1}, "mean_difference": 0.0, "mean_absolute_difference_as_percent_of_the_mean_size": 0.0, "mean_absolute_difference_in_changes_between_members_as_percent_of_their_mean_size": 20.0}}}, {"quantity": "shift from the substrate's own line, of a surface atom that the species has changed, in eV", "methods_and_checks": ["Plane-wave PAW DFT in VASP 6.6.1, as the difference of total energies with and without a core hole, corrected on a surface for the hole's periodic images. Each functional takes the same structure, which r²SCAN+rVV10 in our DFT code relaxed, mostly from a learned potential's proposal. Each element's binding energies are tied to one measured line, so the functionals' agreement on their size shows little, and it's their changes between members that test them. The runs have a frozen core, and on our test molecules r²SCAN's 2p shifts of Al, Si, P and S were on average 6 to 7% larger than all-electron PySCF's, by up to 0.6 eV, and some metals' were off by as large a share or more. A small shift whose initial- and final-state parts nearly cancel can be off by a larger one. A member with unlike atoms of an element gives the sort that its note names. Unless the quantity names an element, that atom can be of another element from one member to the next, as the one that binds comes first. Outside metals each face has its own zero, its vacuum level, so a change of binding energy between faces includes that of their potentials, and spectra wouldn't show it as it stands. Members can differ in their site and coverage, and their own records have the known errors."], "members": [{"member": "VCl₄", "note": "1s of surface O bonded to Si, and to V of the species; its sort is unchecked against measurements", "r²SCAN": -0.63, "HSE06": -0.62, "PBEsol": -0.56}, {"member": "VOCl₃", "note": "1s of surface O bonded to Si, and to V of the species; its sort is unchecked against measurements", "r²SCAN": -0.45, "HSE06": -0.43, "PBEsol": -0.4}], "agreement": {"margin": 0.1, "all methods": {"on_each_member's_sign": {"agree": 2, "disagree": 0}, "on_each_pair's_order": {"agree": 1, "disagree": 0}}, "HSE06 against r²SCAN": {"on_each_member's_sign": {"agree": 2, "disagree": 0}, "on_each_pair's_order": {"agree": 1, "disagree": 0}, "mean_difference": 0.015, "mean_absolute_difference_as_percent_of_the_mean_size": 2.8, "mean_absolute_difference_in_changes_between_members_as_percent_of_their_mean_size": 5.6}, "PBEsol against r²SCAN": {"on_each_member's_sign": {"agree": 2, "disagree": 0}, "on_each_pair's_order": {"agree": 1, "disagree": 0}, "mean_difference": 0.06, "mean_absolute_difference_as_percent_of_the_mean_size": 11.1, "mean_absolute_difference_in_changes_between_members_as_percent_of_their_mean_size": 11.1}}}]}